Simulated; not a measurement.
{"formula": "Nb3Ge", "space_group": "P4_2/n", "property": "Bader charges", "method": {"name": "r²SCAN, with Bader's analysis of the density", "program": "our DFT code", "known_error": "In our tests on over 100 crystals, our DFT code's and VASP's mean charges of an element differed by 0.01 e in the median, and by about 0.3 e at most, in perchlorates, where our DFT code's match a calculation with all the electrons."}, "notes": ["Sites are numbered by element in the order of the structure's list, and are given only where an element's atoms differ by 0.05 e or more.", "A Bader charge is not an oxidation state: in a salt it's usually smaller, and in an alloy it also counts how the atoms share the space.", "Our own script averages the atoms' charges, and gives any maximum of the density on a bond between two like atoms of a non-metal or metalloid to those atoms.", "Electrons between the atoms, as in an electride, count as an atom's unless the density has a maximum there."], "structure": {"origin_choice": 2, "cell": {"a": 10.312, "c": 5.264}, "sites": [["Nb", "8g", 0.037, 0.56, 0.2342], ["Nb", "8g", 0.1017, 0.2333, 0.0295], ["Nb", "8g", 0.1539, 0.666, 0.7134], ["Ge", "8g", 0.0454, 0.2223, 0.5337]], "relaxed_in": "r²SCAN", "starting_structure": "a calculated one from the Open Quantum Materials Database"}, "values": {"mean_charges_e": {"Nb": 0.49, "Ge": -1.47}, "charges_of_unlike_sites_e": {"Nb1": 0.42, "Nb2": 0.62, "Nb3": 0.42}, "mean_basin_volumes_Å3": {"Nb": 17.0, "Ge": 18.9}}, "ground_state": {"method": "r²SCAN", "program": "our DFT code", "energy_above_hull_meV_per_atom": 7, "magnetic_order": "none"}, "run_times": {"this_property": ["Our DFT code, r²SCAN single point with Bader charges (32 atoms, 160 k-points): 35 s on 16 vCPUs (AMD EPYC)."]}}